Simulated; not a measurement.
{"formula": "Cs2ThI8", "space_group": "C2/m", "property": "relaxed structure and formation energy", "method": {"name": "r²SCAN+rVV10", "program": "our DFT code"}, "notes": ["A learned potential took the relaxation's first steps, and DFT finished it. No distortion of lower symmetry was looked for, except any that an order of spins or orbitals brings, so the crystal may be unstable against one.", "The values with spin–orbit coupling rest on a further run, with no atom moved. All the others leave it out. In our tests on ThN and ThTe, the coupling raised the formation energy by 0.01 eV per atom in our DFT code, but by 0.06 and 0.03 in VASP.", "The hull is built from a list of measured and predicted phases of these elements, in the same method. Most of those were relaxed by a learned potential and then loosely by DFT, which in a few left the potential's cell as it was.", "In our tests the cohesive energies of Th to Cm missed by up to 1 eV per atom.", "A label such as I1 counts that element's sites, in the structure's order.", "The formation energy is relative to bcc Cs, fcc Th and solid I₂.", "Our list of phases has no other structure of this formula, so none was compared.", "Thorium has no stable isotope, so this crystal is radioactive.", "The gap of a halide in r²SCAN+rVV10 is typically 25 to 35% too narrow, by our tests."], "caution": "Some of these results are doubtful; see the notes after them.", "structure": {"cell": {"a": 10.837, "b": 11.09, "c": 9.588, "beta": 106.13}, "sites": [["Cs", "4i", 0.2091, 0, 0.6022], ["Th", "2a", 0, 0, 0], ["I", "4i", 0.2863, 0, 1.005], ["I", "4i", 0.4274, 0, 0.3551], ["I", "8j", 0.0557, 0.1886, 0.2449]], "relaxed_in": "r²SCAN+rVV10", "before_relaxation": {"source": "a calculated one from the Alexandria database", "space_group": "C2/m", "cell": {"a": 14.284, "b": 11.484, "c": 9.511, "beta": 117.56}, "sites": [["Cs", "4i", 0.2799, 0, 0.6276], ["Th", "2a", 0, 0, 0], ["I", "4i", 0.2119, 0, 0.9822], ["I", "4i", 0.4145, 0, 0.3455], ["I", "8j", 0.0855, 0.1872, 0.2604]]}}, "values": {"formation_energy_eV_per_atom": -1.274, "energy_above_hull_meV_per_atom": 67, "cohesive_energy_eV_per_atom": 3.05, "band_gap_eV": 1.93, "gap_is_direct": true, "least_direct_gap_eV": 1.93, "density_g_per_cm3": 4.54, "volume_Å3_per_atom": 50.31, "magnetic_order": "none", "formation_energy_with_spin_orbit_eV_per_atom": -1.263, "band_gap_with_spin_orbit_eV": 1.84, "least_direct_gap_with_spin_orbit_eV": 1.84, "dimensions_of_bonding": 3, "is_polar": false, "nearest_neighbours_Å": {"I–I": 2.79, "Th–I": 3.08, "Cs–I": 3.72}, "neighbours": {"Cs": "9 I at 3.72 to 4.30 Å", "Th": "6 I (4 at 3.08 and 2 at 3.09 Å) [ThI₆ octahedron, angles 86 to 94°]", "I1": "1 Th at 3.09 Å, 1 I at 3.28 Å and 1 Cs at 3.72 Å", "I2": "2 I at 2.79 and 3.28 Å (174° apart) and 2 Cs at 3.79 and 3.85 Å", "I3": "1 Th at 3.08 Å and 3 Cs (1 at 3.96, 1 at 4.13 and 1 at 4.30 Å)"}, "lowest_mixture_of_other_formulas": [{"formula": "Cs2ThI6", "space_group": "Fm-3m", "share_of_atoms": 0.818, "formation_energy_eV_per_atom": -1.638, "structure_is_from": "OQMD"}, {"formula": "I2", "share_of_atoms": 0.182}], "energy_above_that_mixture_meV_per_atom": 67}, "notes_on_the_results": {"notes": ["The crystal's relaxation moved far from the starting structure.", "No moments survive from a start with parallel spins.", "The band gap is direct, at the zone-boundary point k = (0, 0, 0.5). Here k is in the reciprocal axes of the conventional cell."], "on_the_method": {"known_error": "On compounds with a large volume per atom in our tests, it missed measured formation enthalpies by 0.06 eV per atom and volumes by 1.7% on average. Its competing phases and elements may have used any of our builds. Put on one zero, their energies agreed within 0.13 meV per atom in nine of ten, but about one magnetic run in fifty ended in another state."}}, "run_times": {"relaxation_and_ground_state": ["The learned potential PET-MAD, first guess at the structure, which DFT may not use (11 atoms): 9 s on 4 vCPUs (AMD EPYC).", "Our DFT code, r²SCAN+rVV10 single point, 2 runs (11 atoms): 19 s (12 k-points) and 36 s (18 k-points, spin-polarised) on 4 vCPUs (Intel Xeon).", "Our DFT code, r²SCAN+rVV10 relaxation, 3 runs (11 atoms): from 7 s (18 k-points, 2 steps) to 28 s (18 k-points, 12 steps) on 16 vCPUs, summing to 49 s.", "Our DFT code, r²SCAN+rVV10 single point with band energies, 2 runs (11 atoms, 18 k-points): 11 s (bands at 38 k-points) and 22 s (bands at 55 k-points) on 16 vCPUs (Intel Xeon).", "Our DFT code, r²SCAN+rVV10+SOC single point with band energies (11 atoms, 12 k-points, bands at 11 k-points): 17 s on 16 vCPUs (Intel Xeon).", "Together these used 31 vCPU-minutes."]}}